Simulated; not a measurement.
{"formula": "SrMgHgF6", "space_group": "P-31c", "property": "band gap", "method": {"name": "HSE06, without phonons or spin–orbit coupling, but for the values that name the coupling", "program": "dft"}, "notes": ["The change that spin–orbit coupling makes to the gap is from HSE06 made self-consistent with it."], "structure": {"cell": {"a": 5.652, "c": 10.036}, "sites": [["Sr", "2b", 0, 0, 0], ["Mg", "2c", "1/3", "2/3", 0.25], ["Hg", "2d", "2/3", "1/3", 0.25], ["F", "12i", 0.0419, 0.3735, 0.1391]], "relaxed_in": "r²SCAN", "starting_structure": "a calculated one from the Alexandria database"}, "values": {"band_gap_eV": 5.16, "gap_type": "direct", "valence_top_at": "Γ", "conduction_bottom_at": "Γ", "least_direct_gap_eV": 5.16, "band_gap_with_spin_orbit_eV": 5.01, "least_direct_gap_with_spin_orbit_eV": 5.01}, "ground_state": {"method": "r²SCAN", "program": "dft", "energy_above_hull_meV_per_atom": 61, "band_gap_eV": 3.77, "band_gap_with_spin_orbit_eV": 3.61, "magnetic_order": "none"}, "notes_on_the_results": {"on_the_method": {"known_error": "In our tests on ten ionic halides to which it gave 4 to 6 eV, HSE06 was 1.1 to 2.6 eV narrower than the measured band gap."}}, "run_times": {"this_property": ["HSE06 single point with band energies (18 atoms, 32 k-points, bands at 1 k-point): 22 s on 16 vCPUs (Intel Xeon).", "HSE06 single point (18 atoms, 18 k-points): 14 s on 16 vCPUs (Intel Xeon).", "HSE06+SOC single point (18 atoms, 18 k-points): 2.0 min on 16 vCPUs (Intel Xeon).", "Together these used 41 vCPU-minutes."]}}